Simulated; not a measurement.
{"formula": "KBaScCl6", "space_group": "P-31c", "property": "band gap", "method": {"name": "HSE06, without phonons or spin–orbit coupling, but for the values that name the coupling", "program": "dft"}, "values": {"band_gap_eV": 5.6, "gap_type": "indirect, but nearly direct", "valence_top_at": "Γ", "conduction_bottom_at": "M", "least_direct_gap_eV": 5.63, "least_direct_gap_at": "Γ", "band_gap_with_spin_orbit_eV": 5.6}, "structure": {"cell": {"a": 7.423, "c": 11.676}, "sites": [["K", "2b", 0, 0, 0], ["Ba", "2c", "1/3", "2/3", 0.25], ["Sc", "2d", "2/3", "1/3", 0.25], ["Cl", "12i", 0.0577, 0.3911, 0.6278]], "relaxed_in": "r²SCAN+rVV10", "starting_structure": "a calculated one from the Alexandria database"}, "ground_state": {"method": "r²SCAN+rVV10", "program": "dft", "energy_above_hull_meV_per_atom": 57, "band_gap_eV": 4.45, "magnetic_order": "none"}, "notes_on_the_results": {"notes": ["Spin–orbit coupling doesn't change the gap in r²SCAN on this structure, and so is taken not to change HSE06's."], "on_the_method": {"known_error": "In our tests on ten ionic halides to which it gave 4 to 6 eV, HSE06 was 1.1 to 2.6 eV narrower than the measured band gap."}}, "run_times": {"this_property": ["HSE06 single point with band energies (18 atoms, 12 k-points, bands at 3 k-points): 18 s on 16 vCPUs (AMD EPYC).", "r²SCAN single point, 2 runs (18 atoms): 15 s (18 k-points) and 17 s (81 k-points) on 4 vCPUs (Intel Xeon).", "r²SCAN single point with band energies (18 atoms, 18 k-points, bands at 25 k-points): 10 s on 16 vCPUs (Intel Xeon).", "r²SCAN single point with band energies (18 atoms, 18 k-points, bands at 9 k-points): 23 s on 4 vCPUs (Intel Xeon).", "r²SCAN+SOC single point with band energies (18 atoms, 18 k-points, with a search for the band edges over many further k-points): 12 s on 16 vCPUs (Intel Xeon).", "Together these used 14 vCPU-minutes.", "Of these, the runs added for a study of the band edges with spin–orbit coupling (methods run: r²SCAN, r²SCAN+SOC) used 9.5 vCPU-minutes.", "A calculation may also rest on runs that weren't added for it."]}}